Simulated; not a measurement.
{"material": "amorphous In₅₈Sn₃₃Ga₉ oxide", "family": "amorphous oxide semiconductors", "design": {"base": "In", "second": "Ga", "second_percent": 9, "third": "Sn", "third_percent": 33, "fourth": null, "fourth_percent": 0}, "nominal_atomic_percent": {"Ga": 3.38, "In": 21.76, "O": 62.48, "Sn": 12.38}, "method": "One cell of this glass, which learned potentials quenched from the melt and DFT then relaxed. One cell's values scatter about the glass's. Springs kept the hot anions from pairing. So fast a quench leaves more disorder than a real glass has, and the composition may really crystallise or unmix. VASP then calculated the cells in r²SCAN+rVV10 at one k-point, without spin. A cell counts as relaxed if no force is over 0.15 eV/Å. A learned potential proposes how the ions follow a strain or a field, and directions in which it slides are pinned. That can leave one cell's modulus a fifth too high. The moduli are Voigt's averages, an upper bound. Neighbours are counted within 1.32 times the cation's usual distance to its three nearest anions, and their means are over the cations. The mean bond length averages each kind of bond's median. The formation energy is from the elements' crystals and molecules, whose runs had their own cutoff and k-meshes, with no correction. The electrons' responses are plain r²SCAN's. ε∞ is from our DFT code, by perturbation theory on a 3×3×3 mesh, with the cells as VASP had relaxed them. The ions' part of κ is VASP's, with Born charges from a finite field at one k-point. The spectrum is VASP's, of independent electrons on a 3×3×3 mesh, with the empty bands raised by HSE06's shift. Tauc's line is fitted where α is 30,000 to 200,000 per cm, and no gap is given where it ends well below the cells' lowest transitions. The index is at 633 nm, from our DFT code's ε∞, with that spectrum's dispersion.", "check_against_measurements": {"summary": "Against measurements on dense films and bulk glasses of oxides and oxynitrides, this method's mean error, and its root-mean-square error in a change, were: density 1% low and 5% (45 cases); Young's modulus 18% low and 21% (29 cases); index 1% high and 3% (34 cases); dielectric constant κ 3% low and 37% (76 cases); Tauc gap 13% low and 23% (31 cases, and 1 with no value). Over amorphous materials of all sorts, they were 1% high and 2% for 50 bond lengths, and 1% high and 13% for 53 coordination numbers. No formation energy or thermal conductivity was compared. Those cases had ε∞ from VASP's finite field at one k-point, so the index and κ with our DFT code's ε∞ haven't been compared with measurements.", "properties": {"density": {"bar": "met", "least_change_taken_as_resolved": "12%"}, "Young's modulus": {"bar": "missed, with an error in a change of 21% (23% among films), against a bar of 11% and 64% for predicting no change", "least_change_taken_as_resolved": "26%"}, "refractive index": {"bar": "missed, with an error in a change of 4.1% among films, against a bar of 3.5% and 19% for predicting no change", "least_change_taken_as_resolved": "7%"}, "dielectric constant κ": {"bar": "missed, with an error in a change of 37% (45% among films), against a bar of 15% and 90% for predicting no change", "least_change_taken_as_resolved": "57%"}, "mean bond length": {"bar": "missed, with an error in a change of 2.7% among films, against a bar of 2% and 22% for predicting no change", "least_change_taken_as_resolved": "4%"}, "mean coordination number": {"bar": "missed, with an error in a change of 13% (15% among films), against a bar of 10% and 69% for predicting no change", "least_change_taken_as_resolved": "17%"}}}, "atoms_in_the_cell": {"Ga": 3, "In": 21, "O": 62, "Sn": 13}, "density_g_per_cm3": 6.62, "youngs_modulus_gpa": 106.018, "mean_coordination": 5.568, "mean_bond_length_angstrom": 2.106, "formation_energy_ev_per_atom": -1.787, "static_dielectric_constant": 16.401, "refractive_index": 2.151, "bulk_modulus_gpa": 107.201, "shear_modulus_gpa": 39.702, "electronic_dielectric_constant": 4.361, "hse06_gap_between_levels_at_gamma_ev": 2.259, "failures": [], "structure_from_the_learned_potential": {"cubic_cell_side_angstrom": 10.895, "positions_angstrom": {"Ga": [[1.885, 8.62, 4.925], [4.601, 4.683, 1.531], [3.298, 3.273, 10.132]], "In": [[3.611, 0.713, 1.302], [3.063, 9.191, 8.219], [8.569, 7.814, 4.795], [7.961, 10.184, 2.802], [3.34, 3.612, 7.028], [6.786, 4.456, 9.425], [6.788, 1.619, 0.644], [1.736, 5.759, 1.18], [10.439, 5.427, 3.879], [0.738, 0.652, 10.467], [0.989, 6.783, 7.144], [6.622, 5.234, 3.923], [7.033, 10.418, 5.794], [10.667, 10.336, 6.644], [5.059, 8.618, 3.249], [1.603, 2.725, 2.671], [3.382, 0.368, 5.4], [10.058, 5.909, 9.663], [4.989, 6.91, 6.32], [2.541, 8.712, 0.52], [3.962, 6.115, 9.342]], "O": [[7.398, 6.042, 5.686], [1.481, 0.842, 6.33], [10.73, 5.131, 7.776], [8.477, 4.652, 10.807], [2.886, 3.824, 1.093], [9.32, 7.354, 0.246], [1.363, 8.916, 6.74], [4.066, 5.128, 5.853], [6.413, 5.079, 1.865], [4.334, 9.534, 1.446], [4.309, 2.233, 5.774], [7.092, 0.726, 7.51], [6.988, 3.162, 4.138], [5.213, 2.007, 1.836], [4.867, 8.348, 9.545], [10.006, 10.654, 8.756], [7.59, 9.123, 9.61], [9.624, 3.862, 5.262], [8.464, 6.304, 3.145], [4.477, 2.703, 8.574], [9.703, 4.028, 2.558], [10.123, 6.593, 5.584], [1.856, 6.8, 4.979], [0.723, 9.827, 4.263], [10.855, 7.744, 8.927], [5.048, 6.782, 4.224], [6.647, 6.486, 10.336], [1.934, 9.847, 9.766], [6.545, 8.059, 1.647], [5.482, 0.304, 4.429], [8.431, 6.454, 8.26], [7.209, 10.557, 1.019], [4.885, 4.405, 10.546], [1.66, 3.88, 5.828], [0.238, 4.815, 0.155], [5.246, 0.222, 10.33], [9.417, 8.806, 3.013], [4.494, 4.108, 3.405], [6.184, 8.493, 6.931], [3.603, 6.245, 2.151], [3.141, 1.465, 3.349], [1.229, 7.785, 1.947], [3.155, 7.195, 7.601], [5.649, 5.85, 8.087], [3.589, 9.237, 4.704], [10.043, 2.215, 9.79], [8.086, 3.691, 7.839], [2.731, 1.548, 10.472], [7.024, 2.219, 9.619], [9.772, 1.472, 6.719], [8.888, 9.385, 6.159], [10.272, 10.106, 0.572], [4.201, 10.694, 7.372], [2.505, 6.894, 10.503], [8.313, 0.678, 4.263], [8.529, 2.01, 1.651], [6.897, 8.993, 4.205], [1.444, 4.814, 3.186], [1.794, 10.502, 1.506], [2.649, 4.476, 8.855], [0.013, 1.964, 3.934], [0.435, 2.046, 1.154]], "Sn": [[7.749, 6.435, 1.15], [5.143, 2.236, 3.916], [0.351, 2.47, 5.837], [9.853, 3.295, 0.644], [8.882, 2.492, 3.651], [3.21, 5.581, 4.089], [9.635, 9.004, 9.909], [8.696, 1.763, 8.385], [5.966, 9.269, 0.106], [8.936, 5.175, 6.748], [5.367, 0.99, 8.497], [0.249, 9.482, 2.352], [6.792, 7.554, 8.598]]}}, "structure_relaxed_by_dft": {"cubic_cell_side_angstrom": 10.895, "positions_angstrom": {"Ga": [[1.884, 8.627, 4.928], [4.599, 4.678, 1.531], [3.29, 3.274, 10.129]], "In": [[3.61, 0.714, 1.302], [3.053, 9.198, 8.22], [8.571, 7.817, 4.798], [7.97, 10.211, 2.809], [3.363, 3.61, 7.024], [6.779, 4.445, 9.423], [6.798, 1.621, 0.648], [1.728, 5.753, 1.188], [10.441, 5.443, 3.87], [0.736, 0.652, 10.473], [0.993, 6.779, 7.138], [6.632, 5.237, 3.926], [7.031, 10.411, 5.795], [10.666, 10.343, 6.631], [5.064, 8.619, 3.247], [1.6, 2.722, 2.675], [3.378, 0.374, 5.392], [10.06, 5.909, 9.665], [4.989, 6.921, 6.316], [2.539, 8.707, 0.525], [3.953, 6.125, 9.338]], "O": [[7.403, 6.049, 5.689], [1.492, 0.855, 6.341], [10.736, 5.121, 7.777], [8.471, 4.643, 10.808], [2.871, 3.818, 1.09], [9.311, 7.356, 0.234], [1.361, 8.92, 6.744], [4.065, 5.134, 5.852], [6.415, 5.075, 1.868], [4.333, 9.538, 1.449], [4.337, 2.227, 5.779], [7.09, 0.716, 7.509], [6.993, 3.164, 4.131], [5.212, 2.013, 1.829], [4.861, 8.348, 9.546], [9.987, 10.658, 8.745], [7.588, 9.121, 9.614], [9.631, 3.872, 5.261], [8.474, 6.307, 3.139], [4.496, 2.707, 8.575], [9.717, 4.023, 2.562], [10.134, 6.602, 5.589], [1.854, 6.801, 4.979], [0.713, 9.843, 4.271], [10.856, 7.742, 8.913], [5.05, 6.783, 4.22], [6.642, 6.48, 10.334], [1.922, 9.847, 9.771], [6.534, 8.051, 1.641], [5.492, 0.295, 4.396], [8.437, 6.464, 8.256], [7.212, 10.554, 1.017], [4.881, 4.408, 10.545], [1.682, 3.88, 5.817], [0.23, 4.812, 0.162], [5.237, 0.216, 10.329], [9.414, 8.81, 3.017], [4.484, 4.099, 3.406], [6.19, 8.502, 6.933], [3.597, 6.249, 2.151], [3.139, 1.464, 3.358], [1.203, 7.776, 1.951], [3.159, 7.198, 7.592], [5.647, 5.847, 8.082], [3.596, 9.241, 4.702], [10.033, 2.204, 9.798], [8.097, 3.693, 7.843], [2.725, 1.541, 10.459], [7.028, 2.209, 9.619], [9.779, 1.486, 6.723], [8.893, 9.386, 6.161], [10.274, 10.103, 0.568], [4.195, 10.697, 7.367], [2.487, 6.888, 10.506], [8.33, 0.684, 4.29], [8.531, 1.999, 1.671], [6.904, 8.994, 4.198], [1.446, 4.812, 3.197], [1.794, 10.5, 1.516], [2.642, 4.477, 8.841], [0.02, 1.961, 3.948], [0.424, 2.03, 1.167]], "Sn": [[7.747, 6.435, 1.149], [5.15, 2.232, 3.911], [0.361, 2.481, 5.843], [9.85, 3.291, 0.649], [8.891, 2.498, 3.666], [3.21, 5.579, 4.09], [9.639, 9.006, 9.901], [8.693, 1.755, 8.385], [5.964, 9.268, 0.106], [8.943, 5.181, 6.747], [5.363, 0.983, 8.497], [0.245, 9.486, 2.358], [6.791, 7.552, 8.599]]}}, "run_times": ["r²SCAN response to a field in our DFT code, 4 runs (96 to 101 atoms): 27 to 31 s each on one H100."]}